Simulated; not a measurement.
{"formula": "Zr2NbGa2", "space_group": "P4/mbm", "property": "altermagnetism and spin splitting", "method": {"name": "r²SCAN", "program": "dft", "known_error": "Its classing of a given order agreed with a second analysis for all 137 antiferromagnets in our tests, so it is as sure as the calculated order and structure."}, "notes": ["In the calculated order, spins are opposed in all of the Nb–Nb pairs at 3.70 Å and in none at 5.06 Å. The real crystal's pattern can be another.", "The remaining notes are on the crystal's structure and ground state.", "r²SCAN can give a metal moments that are too large, or that the real one lacks, and can choose the wrong order."], "structure": {"cell": {"a": 7.15, "c": 3.702}, "sites": [["Zr", "4g", 0.1774, 0.6774, 0], ["Nb", "2b", 0, 0, 0.5], ["Ga", "4h", 0.3753, 0.8753, 0.5]], "relaxed_in": "r²SCAN", "starting_structure": "a calculated one from the Alexandria database"}, "values": {"is_altermagnet": false, "largest_spin_moment_within_a_sphere_μB": 0.67}, "ground_state": {"method": "r²SCAN", "program": "dft", "energy_above_hull_meV_per_atom": 50, "magnetic_order": "antiferromagnetic"}, "notes_on_the_results": {"notes": ["It isn't an altermagnet, since a translation takes one spin's atoms to the other's, which makes the two spins' bands the same at every k-point. None of the orders that were searched is one."]}}